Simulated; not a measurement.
{"material": "amorphous SiO₂/largely crystalline HfO₂ with an oxide layer of 50% La and 50% Zr", "family": "dipole layers between amorphous silica and largely crystalline hafnia", "design": {"dopant": "Zr", "codopant": "La", "share": 50}, "added_cations_1e14_per_cm2": {"La": 3.63, "Zr": 3.63}, "method": "Learned potentials made this structure. NEP89 quenched the two films, and PET-MAD relaxed them, and then, with every mass set to 25 u, melted the middle of the stack at 5000 K, held it at 3200 K for 4.5 ps, cooled it to 1400 K in 9 ps and then to 100 K, and relaxed it. r²SCAN at 500 eV (PAW, Γ point, dipole correction) then relaxed it for up to 12 steps, towards 0.12 eV/Å. Atoms tagged 0 stayed where the potentials put them, and those tagged 2 moved as one body. The undoped stacks' and crystalline oxides' values were calculated beforehand in the DFT code, with the same PAW files. A threshold shift is the vacuum step of a blank, which is the same stack with a layer of HfO₂, less this stack's.", "check_against_measurements": "This method missed its check: for six elements, differences between mean shifts were 0.32 V off, where 0.25 was allowed and predicting no change gives 0.44. That supports a large change's direction, and not its size. The other quantities are unchecked. No measured shift was compared for Zr.", "limits": "There is no silicon channel, gate metal or fixed charge, and the layer was put at the interface by hand. The potentials have no explicit long-range electrostatics. PET-MAD's energies favour large dipoles more than r²SCAN's do, so it probably exaggerates differences between layers. The slab's free faces can set its gap. The melt's height is fixed by an assumed volume for each oxide, which the added thickness mostly repeats.", "note": "This is one small glass. Its step scatters from glass to glass by 0.6 to 1.2 V, depending on the layer, so only the mean of many is a prediction. A state's shares are as the DFT code divides it among the atoms, and another division would give other shares.", "zero_of_the_shifts": "The blank only adds HfO₂ to HfO₂, which should shift nothing, yet its vacuum step lies 0.26 ± 0.05 V from that of the stack with no layer, for an unknown cause. So the zero of these shifts is unsure by about that much, and those from the blank were mostly more negative than the measured ones.", "threshold_shift_of_all_cells_V": {"mean": -0.437, "standard_error": 0.067, "cells": 128, "mean_from_the_stack_with_no_layer": -0.173}, "r2SCAN": {"vacuum_step_hafnia_less_silica_eV": -1.211, "slab_gap_eV": 4.142, "highest_filled_state_shares": {"O": 0.94, "Si": 0.0, "Hf": 0.04, "La": 0.02, "Zr": 0.0}, "lowest_empty_state_shares": {"O": 0.4, "Si": 0.0, "Hf": 0.58, "La": 0.0, "Zr": 0.02}, "threshold_shift_V": 0.444, "largest_force_left_eV_per_angstrom": 0.075, "dopants": {"La": {"effective_coordination_number": 4.7, "oxygen_bond_angstrom": 2.389, "share_of_its_oxygens_on_Si": 0.41, "share_of_its_oxygens_on_Hf": 0.47}, "Zr": {"effective_coordination_number": 6.03, "oxygen_bond_angstrom": 2.13, "share_of_its_oxygens_on_Si": 0.1, "share_of_its_oxygens_on_Hf": 0.75}}, "Si_O_Si_bridges": 43, "oxygens_on_one_Si": 9, "O_O_bonds": 0}, "structure_from_the_learned_potentials": {"cell_angstrom": [10.5, 10.5, 30.0], "elements": "O Si Si O O Si Si O O Si O O O O O O Si Si O O O O O Si O O O O O Si O O Si Si Si O O O O O Si O Si O O Si O Si O O O O O O Si Si Si O Si O Si O O O O O Si Si Si O O O O O Hf O O O O O Hf O Hf O Hf O O O O Hf O O O O O Hf O Hf Hf O Hf O O Hf Hf O O O O Hf O O Hf O O Hf Hf O Hf Hf O Hf Hf O O O Hf O O O O Hf O Hf O O Hf Hf O O O O O O La O Zr O Zr O O O O O La Zr O La O O Zr La O O O O", "tags": "1000100101101101111100110000111110100111001011001001100111001011001001112222122121212212112222211222212112121122122112121111112121122112221111111111111111111111111111", "positions_angstrom": [[0.849, 2.516, 12.671], [0.858, 0.258, 6.882], [0.683, 7.931, 6.534], [0.767, 7.976, 8.164], [8.994, 1.42, 13.293], [5.648, 7.048, 6.789], [1.409, 3.101, 6.947], [3.481, 4.422, 17.194], [6.904, 7.275, 5.737], [5.867, 2.896, 10.227], [9.91, 9.34, 12.574], [8.52, 2.298, 8.41], [7.851, 1.516, 15.99], [7.037, 9.633, 15.347], [2.857, 6.079, 8.254], [4.487, 9.93, 11.517], [5.116, 2.488, 13.302], [6.489, 0.659, 15.442], [5.476, 7.582, 11.816], [1.982, 9.145, 10.439], [10.346, 3.455, 6.689], [1.143, 9.414, 6.0], [5.604, 3.071, 11.832], [9.001, 9.529, 11.307], [4.306, 6.373, 6.133], [8.108, 4.556, 7.188], [7.948, 8.412, 7.821], [8.141, 2.042, 5.937], [7.438, 9.313, 11.806], [8.455, 1.806, 9.981], [2.447, 6.577, 15.34], [2.445, 1.791, 10.726], [3.978, 6.974, 12.136], [8.178, 8.204, 6.2], [5.889, 9.062, 11.295], [1.36, 10.481, 8.405], [1.685, 6.778, 6.006], [4.443, 2.784, 9.394], [6.177, 9.304, 9.739], [5.738, 5.814, 15.88], [8.206, 0.493, 6.49], [6.148, 6.028, 7.937], [9.698, 2.678, 12.636], [6.993, 0.261, 7.585], [9.194, 2.81, 11.045], [2.898, 9.493, 11.787], [1.627, 2.932, 8.534], [8.802, 3.104, 7.013], [9.857, 8.47, 10.121], [5.395, 8.51, 7.518], [6.852, 3.969, 9.439], [9.103, 0.319, 10.28], [3.315, 6.741, 10.67], [9.749, 0.4, 7.004], [2.838, 5.842, 6.66], [2.82, 2.94, 9.685], [9.754, 6.626, 10.352], [0.73, 6.112, 9.877], [6.639, 9.308, 8.254], [1.596, 1.596, 6.314], [2.211, 1.724, 12.334], [2.412, 4.269, 6.374], [3.006, 8.169, 12.707], [6.852, 1.599, 10.218], [9.667, 7.594, 6.011], [8.064, 9.692, 5.495], [2.331, 5.852, 9.777], [0.899, 9.18, 9.255], [7.376, 5.182, 8.505], [8.534, 6.046, 9.389], [4.014, 5.758, 13.139], [2.618, 4.379, 10.36], [4.53, 6.658, 22.693], [4.2, 8.408, 24.504], [3.052, 10.158, 24.078], [7.009, 4.908, 24.458], [8.557, 10.033, 18.296], [9.454, 8.411, 24.501], [7.052, 10.162, 22.498], [3.065, 8.776, 17.44], [0.388, 1.409, 22.972], [5.787, 6.837, 18.737], [5.645, 4.908, 22.98], [0.691, 3.366, 18.733], [3.055, 3.158, 24.076], [1.757, 4.914, 24.454], [3.531, 2.203, 13.124], [7.058, 6.652, 22.497], [0.585, 6.722, 18.936], [9.846, 8.516, 18.941], [4.528, 3.158, 22.685], [4.526, 10.161, 22.694], [9.779, 6.662, 22.688], [1.756, 1.409, 24.444], [9.453, 4.914, 24.505], [1.854, 10.098, 20.443], [5.836, 8.452, 20.79], [8.308, 6.659, 24.081], [5.643, 1.411, 22.983], [9.451, 1.404, 24.5], [8.306, 3.16, 24.086], [8.278, 1.656, 19.7], [1.802, 3.162, 22.492], [1.795, 3.248, 20.411], [7.206, 6.7, 20.207], [7.058, 3.159, 22.5], [3.514, 0.03, 19.448], [9.778, 3.163, 22.696], [8.29, 4.828, 20.094], [4.61, 1.388, 18.354], [9.772, 10.159, 22.683], [7.012, 8.408, 24.45], [7.031, 3.148, 20.323], [1.802, 10.156, 22.491], [1.807, 6.658, 22.492], [8.969, 1.579, 17.718], [7.168, 10.194, 20.159], [4.197, 1.413, 24.504], [4.394, 8.495, 19.135], [3.055, 6.658, 24.079], [2.864, 1.504, 17.196], [1.795, 7.009, 17.124], [1.933, 6.629, 20.441], [8.71, 3.634, 17.536], [8.331, 8.468, 20.389], [1.0, 1.421, 20.881], [0.393, 4.913, 22.977], [3.206, 6.603, 18.722], [1.759, 8.411, 24.448], [2.193, 3.876, 14.978], [0.537, 8.441, 20.811], [8.306, 10.158, 24.08], [7.009, 1.413, 24.459], [1.725, 10.306, 16.958], [0.723, 10.089, 18.805], [4.199, 4.904, 24.499], [0.392, 8.412, 22.973], [5.641, 8.41, 22.98], [3.483, 2.842, 19.415], [0.541, 4.931, 20.812], [5.824, 4.939, 20.747], [5.825, 10.011, 18.684], [5.856, 3.169, 18.659], [0.296, 8.356, 16.962], [7.521, 4.11, 15.377], [5.38, 1.04, 16.536], [4.4, 4.783, 19.067], [3.073, 8.334, 20.624], [1.772, 3.317, 16.773], [8.535, 6.833, 18.432], [2.102, 0.134, 12.575], [0.61, 5.191, 16.873], [8.597, 6.19, 15.274], [0.193, 1.47, 16.781], [7.101, 7.516, 16.529], [3.908, 5.137, 15.076], [1.297, 10.115, 15.138], [9.643, 10.268, 14.623], [9.631, 6.434, 11.916], [3.085, 4.953, 20.605], [9.858, 4.962, 18.687], [0.002, 5.916, 14.054], [5.957, 1.374, 20.811], [9.354, 3.976, 13.586], [5.326, 3.646, 14.413], [5.987, 1.238, 13.949]]}, "structure_after_r2SCAN": {"cell_angstrom": [10.5, 10.5, 30.0], "elements": "O Si Si O O Si Si O O Si O O O O O O Si Si O O O O O Si O O O O O Si O O Si Si Si O O O O O Si O Si O O Si O Si O O O O O O Si Si Si O Si O Si O O O O O Si Si Si O O O O O Hf O O O O O Hf O Hf O Hf O O O O Hf O O O O O Hf O Hf Hf O Hf O O Hf Hf O O O O Hf O O Hf O O Hf Hf O Hf Hf O Hf Hf O O O Hf O O O O Hf O Hf O O Hf Hf O O O O O O La O Zr O Zr O O O O O La Zr O La O O Zr La O O O O", "tags": "1000100101101101111100110000111110100111001011001001100111001011001001112222122121212212112222211222212112121122122112121111112121122112221111111111111111111111111111", "positions_angstrom": [[0.648, 2.545, 12.604], [0.858, 0.258, 6.882], [0.683, 7.931, 6.534], [0.767, 7.976, 8.164], [8.735, 1.556, 13.138], [5.648, 7.048, 6.789], [1.409, 3.101, 6.947], [3.02, 4.947, 16.917], [6.904, 7.275, 5.737], [5.796, 2.956, 10.203], [9.916, 9.428, 12.574], [8.52, 2.298, 8.41], [7.599, 1.997, 15.858], [6.742, 10.09, 15.282], [2.857, 6.079, 8.254], [4.511, 10.056, 11.448], [4.856, 2.793, 13.227], [6.25, 1.129, 15.348], [5.482, 7.686, 11.824], [1.986, 9.205, 10.426], [10.346, 3.455, 6.689], [1.143, 9.414, 6.0], [5.417, 3.282, 11.753], [8.999, 9.623, 11.315], [4.306, 6.373, 6.133], [8.108, 4.556, 7.188], [7.948, 8.412, 7.821], [8.141, 2.042, 5.937], [7.438, 9.419, 11.85], [8.384, 1.874, 9.986], [2.143, 7.056, 15.068], [2.377, 1.876, 10.723], [3.952, 7.115, 12.016], [8.178, 8.204, 6.2], [5.904, 9.168, 11.303], [1.36, 10.481, 8.405], [1.685, 6.778, 6.006], [4.397, 2.83, 9.338], [6.242, 9.291, 9.749], [5.319, 6.211, 15.636], [8.206, 0.493, 6.49], [6.148, 6.028, 7.937], [9.519, 2.812, 12.571], [6.993, 0.261, 7.585], [9.093, 2.963, 10.967], [2.917, 9.631, 11.728], [1.627, 2.932, 8.534], [8.802, 3.104, 7.013], [9.866, 8.562, 10.086], [5.395, 8.51, 7.518], [6.852, 3.969, 9.439], [9.062, 0.404, 10.293], [3.337, 6.886, 10.54], [9.749, 0.4, 7.004], [2.838, 5.842, 6.66], [2.792, 3.006, 9.688], [9.712, 6.721, 10.282], [0.725, 6.197, 9.939], [6.639, 9.308, 8.254], [1.596, 1.596, 6.314], [2.046, 1.821, 12.314], [2.412, 4.269, 6.374], [3.044, 8.312, 12.638], [6.776, 1.656, 10.251], [9.667, 7.594, 6.011], [8.064, 9.692, 5.495], [2.32, 5.922, 9.771], [0.899, 9.18, 9.255], [7.376, 5.182, 8.505], [8.544, 6.08, 9.31], [3.828, 5.849, 12.93], [2.598, 4.453, 10.359], [4.01, 7.337, 22.309], [3.68, 9.087, 24.12], [2.532, 10.837, 23.694], [6.489, 5.587, 24.074], [8.176, 10.751, 18.092], [8.933, 9.09, 24.117], [6.532, 10.841, 22.115], [2.679, 9.358, 17.067], [-0.132, 2.088, 22.588], [5.37, 7.521, 18.361], [5.125, 5.587, 22.596], [0.133, 3.902, 18.415], [2.535, 3.837, 23.692], [1.237, 5.593, 24.07], [3.288, 2.454, 13.113], [6.538, 7.331, 22.113], [0.171, 7.4, 18.562], [9.392, 9.156, 18.597], [4.008, 3.837, 22.301], [4.006, 10.84, 22.31], [9.259, 7.341, 22.304], [1.235, 2.088, 24.06], [8.932, 5.593, 24.121], [1.388, 10.753, 20.069], [5.347, 9.068, 20.454], [7.788, 7.338, 23.697], [5.123, 2.09, 22.599], [8.93, 2.083, 24.116], [7.786, 3.838, 23.702], [7.846, 2.328, 19.473], [1.282, 3.841, 22.108], [1.304, 3.894, 20.05], [6.727, 7.373, 19.867], [6.538, 3.838, 22.116], [3.015, 0.665, 19.01], [9.258, 3.842, 22.312], [7.815, 5.505, 19.768], [4.26, 2.053, 18.112], [9.252, 10.838, 22.299], [6.491, 9.087, 24.066], [6.581, 3.842, 19.966], [1.282, 10.835, 22.107], [1.287, 7.337, 22.108], [8.737, 2.237, 17.543], [6.768, 10.886, 19.83], [3.677, 2.092, 24.12], [3.979, 9.141, 18.789], [2.534, 7.336, 23.695], [2.572, 2.207, 16.854], [1.398, 7.657, 16.768], [1.489, 7.289, 20.07], [8.267, 4.233, 17.29], [7.861, 9.113, 20.049], [0.502, 2.067, 20.498], [-0.127, 5.592, 22.593], [2.78, 7.223, 18.375], [1.239, 9.09, 24.064], [1.664, 4.418, 14.673], [0.047, 9.125, 20.434], [7.786, 10.837, 23.696], [6.488, 2.092, 24.075], [1.501, 11.016, 16.687], [0.315, 10.699, 18.398], [3.679, 5.583, 24.115], [-0.128, 9.091, 22.589], [5.12, 9.089, 22.596], [3.021, 3.472, 19.141], [0.037, 5.6, 20.401], [5.331, 5.615, 20.394], [5.4, 10.66, 18.425], [5.41, 3.865, 18.32], [-0.181, 8.935, 16.545], [7.2, 4.477, 15.073], [5.091, 1.615, 16.343], [3.919, 5.403, 18.738], [2.599, 9.002, 20.242], [1.271, 3.855, 16.478], [8.128, 7.462, 18.124], [2.113, 0.231, 12.539], [0.206, 5.787, 16.591], [8.23, 6.522, 15.014], [-0.09, 2.12, 16.477], [6.711, 7.887, 16.156], [3.549, 5.51, 14.893], [1.065, 10.797, 14.891], [9.392, 10.472, 14.55], [9.434, 6.605, 11.818], [2.582, 5.599, 20.269], [9.406, 5.635, 18.379], [-0.191, 6.145, 13.936], [5.433, 2.063, 20.396], [9.174, 4.126, 13.48], [4.978, 3.961, 14.33], [5.807, 1.604, 13.822]]}, "run_times": ["melt and quench of 2 cells with the learned potential PET-MAD, 64 runs (166 atoms): 2,901 to 5,282 s each on 4 vCPUs (AMD EPYC, Intel Xeon).", "r²SCAN relaxation, 128 runs (166 atoms): 140 to 1,942 s each on 16 vCPUs (AMD EPYC, Intel Xeon).", "HSE06 single point, 4 runs (166 atoms): 425 to 568 s each on 16 vCPUs (AMD EPYC)."]}